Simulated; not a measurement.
{"formula": "Ba4HfO6", "space_group": "R-3c", "property": "surface energy and band edges", "of": {"face": "(1 1 -2 0)", "termination": "2 Ba, with 2 O at 0.16 Å beneath it as cut"}, "method": {"name": "r²SCAN on a slab, with HSE06 for the band edges that are marked so", "program": "dft", "known_error": "In our tests on ten faces, ionisation energies were on average 0.4 eV off in HSE06 and 0.8 in r²SCAN, and up to 1.1 and 1.7 too low (MgO), and seven faces' affinities 0.3 and 0.4 eV off on average, and up to 0.9 and 1.2; the surface energy is untested."}, "notes": ["The cut breaks 20.7 Ba–O (2.81 to 2.96 Å) bonds per nm², for the two new faces together.", "The slab is bare and stoichiometric. A learned potential (PET-OMat) chose its cut and starting positions, from which r²SCAN relaxed it, with its middle held. A reconstruction may have been missed.", "The values leave out spin–orbit coupling.", "The remaining notes are on the crystal's structure and ground state.", "The gap in r²SCAN is typically 20 to 30% too narrow, by our tests."], "structure": {"cell": {"a": 10.391, "c": 12.909}, "sites": [["Ba", "6a", 0, 0, 0.25], ["Ba", "18e", 0.3612, 0, 0.25], ["Hf", "6b", 0, 0, 0], ["O", "36f", 0.0229, 0.1762, 0.4043]], "relaxed_in": "r²SCAN", "starting_structure": "a calculated one from the Alexandria database", "slab": {"atoms": 66, "thickness_A": 15.6, "surface_cell": {"a": 7.38, "b": 10.49, "gamma": 89.2}}}, "values": {"surface_energy_J_per_m2": 0.68, "ionisation_energy_eV": 3.53, "electron_affinity_eV": 0.02, "ionisation_energy_hse06_eV": 4.16, "electron_affinity_hse06_eV": -0.35, "tensile_surface_stress_averaged_over_directions_N_per_m": 0.5, "outer_atoms_move_out_from_slab_middle_A": {"Ba": -0.2}}, "ground_state": {"method": "r²SCAN", "program": "dft", "energy_above_hull_meV_per_atom": 58, "magnetic_order": "none"}, "notes_on_the_results": {"notes": ["The slab's lowest empty level lies 0.6 eV below the crystal's conduction band. It isn't counted as a state of the face, since it is bound by under 0.7 eV, if at all, and so probably spreads into the vacuum."]}, "run_times": {"this_property": ["The learned potential PET-OMat, first guess at the structure, which DFT may not use (22 atoms): 10 s on 4 vCPUs (AMD EPYC).", "The learned potential PET-OMat, screening and relaxations of candidate slabs, 3 runs (at most 128 atoms): from 4.7 min (1 face) to 10 min (12 faces) on 16 vCPUs (AMD EPYC), summing to 20 min.", "r²SCAN relaxation in a fixed cell, 11 runs (cell with vacuum): from 20 s (44 atoms, 6 k-points, 5 steps) to 92 s (66 atoms, 9 k-points, 9 steps) on 16 vCPUs (AMD EPYC), summing to 9.0 min.", "r²SCAN single point, 17 runs: from 12 s (44 atoms, 4 k-points, cell with vacuum) to 43 s (88 atoms, 4 k-points, cell with vacuum) on 16 vCPUs (AMD EPYC), summing to 7.5 min.", "r²SCAN single point, 6 runs: from 19 s (22 atoms, 36 k-points) to 55 s (44 atoms, 4 k-points, cell with vacuum) on 4 vCPUs (AMD EPYC), summing to 3.6 min.", "r²SCAN single point with band energies, 5 runs (66 atoms, cell with vacuum): from 56 s (6 k-points, bands at 17 k-points) to 1.8 min (9 k-points, bands at 20 k-points) on 16 vCPUs (AMD EPYC), summing to 6.7 min.", "r²SCAN single point with band energies (22 atoms, 3×3×3 k-mesh, bands at 1 k-point): 12 s on 4 vCPUs (AMD EPYC).", "HSE06 single point with band energies (22 atoms, 3×3×3 k-mesh, bands at 1 k-point): 24 s on 16 vCPUs (AMD EPYC).", "HSE06 single point, 5 runs (44 atoms, 4 k-points, cell with vacuum): 71 to 92 s each on 16 vCPUs (AMD EPYC), summing to 6.6 min.", "Together these used 14 vCPU-hours.", "These runs were for 6 cuts of its faces together."]}}